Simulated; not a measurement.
{"material": "amorphous Hf₆₆Ba₂₂Al₁₂ oxide", "family": "amorphous high-κ oxides", "design": {"base": "Hf", "second": "Ba", "second_percent": 22, "third": "Al", "third_percent": 12, "fourth": null, "fourth_percent": 0, "nitrogen": 0}, "nominal_atomic_percent": {"Al": 4.41, "Ba": 8.09, "Hf": 24.26, "O": 63.24}, "method": "One cell of this glass, which learned potentials quenched from the melt and DFT then relaxed. One cell's values scatter about the glass's. Springs kept the hot anions from pairing. So fast a quench leaves more disorder than a real glass has, and the composition may really crystallise or unmix. VASP then calculated the cells in r²SCAN+rVV10 at one k-point, without spin. A cell counts as relaxed if no force is over 0.15 eV/Å. A learned potential proposes how the ions follow a strain or a field, and directions in which it slides are pinned. That can leave one cell's modulus a fifth too high. The moduli are Voigt's averages, an upper bound. Neighbours are counted within 1.32 times the cation's usual distance to its three nearest anions, and their means are over the cations. The mean bond length averages each kind of bond's median. The formation energy is from the elements' crystals and molecules, whose runs had their own cutoff and k-meshes, with no correction. The electrons' responses are plain r²SCAN's. The spectrum is of independent electrons on a finer mesh, with the empty bands raised by HSE06's shift. Tauc's line is fitted where α is 30,000 to 200,000 per cm, and no gap is given where it ends well below the cells' lowest transitions. The index is at 633 nm, from ε∞ in a finite field, with that spectrum's dispersion.", "check_against_measurements": {"summary": "Against measurements on dense films and bulk glasses of oxides and oxynitrides, this method's mean error, and its root-mean-square error in a change, were: density 1% low and 5% (45 cases); Young's modulus 18% low and 21% (29 cases); index 1% high and 3% (34 cases); dielectric constant κ 3% low and 37% (76 cases); Tauc gap 13% low and 23% (31 cases, and 1 with no value). Over amorphous materials of all sorts, they were 1% high and 2% for 50 bond lengths, and 1% high and 13% for 53 coordination numbers. No formation energy or thermal conductivity was compared.", "properties": {"density": {"bar": "met", "least_change_taken_as_resolved": "12%"}, "Young's modulus": {"bar": "missed, with an error in a change of 21% (23% among films), against a bar of 11% and 64% for predicting no change", "least_change_taken_as_resolved": "26%"}, "refractive index": {"bar": "missed, with an error in a change of 4.1% among films, against a bar of 3.5% and 19% for predicting no change", "least_change_taken_as_resolved": "7%"}, "dielectric constant κ": {"bar": "missed, with an error in a change of 37% (45% among films), against a bar of 15% and 90% for predicting no change", "least_change_taken_as_resolved": "57%"}, "Tauc gap": {"bar": "missed, with an error in a change of 23%, against a bar of 9% and 39% for predicting no change", "least_change_taken_as_resolved": "26%"}, "mean bond length": {"bar": "missed, with an error in a change of 2.7% among films, against a bar of 2% and 22% for predicting no change", "least_change_taken_as_resolved": "4%"}, "mean coordination number": {"bar": "missed, with an error in a change of 13% (15% among films), against a bar of 10% and 69% for predicting no change", "least_change_taken_as_resolved": "17%"}}}, "atoms_in_the_cell": {"Al": 6, "Ba": 8, "Hf": 24, "O": 65}, "density_g_per_cm3": 7.692, "youngs_modulus_gpa": 91.1, "mean_coordination": 6.211, "mean_bond_length_angstrom": 2.241, "formation_energy_ev_per_atom": -3.582, "static_dielectric_constant": 16.507, "refractive_index": 1.964, "tauc_gap_ev": 5.713, "bulk_modulus_gpa": 89.635, "shear_modulus_gpa": 34.233, "electronic_dielectric_constant": 3.758, "hse06_gap_between_levels_at_gamma_ev": 5.52, "failures": [], "structure_from_the_learned_potential": {"cubic_cell_side_angstrom": 11.261, "positions_angstrom": {"Al": [[7.23, 10.866, 10.627], [4.903, 10.973, 4.778], [1.184, 5.063, 3.116], [7.473, 4.821, 1.403], [10.029, 4.088, 5.132], [3.265, 3.191, 1.607]], "Ba": [[9.295, 8.522, 5.552], [10.419, 0.964, 7.07], [7.33, 5.355, 7.853], [3.946, 0.248, 10.146], [3.291, 5.408, 7.083], [1.175, 2.735, 10.151], [2.276, 6.631, 10.603], [1.846, 9.134, 7.991]], "Hf": [[4.939, 4.099, 10.539], [1.282, 10.56, 4.714], [7.177, 5.458, 4.269], [6.067, 1.896, 1.832], [9.309, 2.831, 2.367], [0.291, 7.934, 2.495], [9.184, 8.551, 9.028], [3.345, 7.62, 3.856], [5.63, 9.712, 2.081], [3.33, 1.331, 6.763], [2.018, 10.258, 1.438], [4.896, 6.113, 1.641], [5.519, 8.109, 9.824], [10.322, 5.666, 0.355], [5.544, 8.319, 6.063], [10.722, 10.813, 10.753], [10.851, 5.484, 8.103], [9.358, 10.736, 2.797], [8.551, 2.785, 10.197], [4.605, 3.351, 4.496], [8.257, 7.942, 0.666], [1.091, 2.117, 3.247], [7.477, 1.393, 4.71], [6.778, 0.086, 7.797]], "O": [[10.064, 3.631, 0.581], [6.125, 10.112, 9.459], [9.577, 7.0, 7.784], [6.571, 3.016, 3.636], [4.295, 5.766, 3.574], [3.648, 7.727, 5.834], [2.0, 1.038, 8.133], [8.3, 9.864, 7.73], [5.929, 0.164, 3.343], [7.575, 7.664, 9.785], [1.44, 11.144, 10.99], [0.985, 1.279, 5.128], [10.857, 9.768, 9.109], [9.373, 3.992, 8.873], [5.148, 1.492, 5.284], [1.716, 2.461, 1.317], [11.099, 3.961, 3.635], [2.432, 3.832, 3.361], [11.032, 4.211, 6.566], [9.742, 7.277, 1.982], [1.426, 6.659, 3.854], [6.255, 8.578, 0.496], [3.474, 4.15, 9.277], [5.816, 4.252, 1.333], [7.578, 1.008, 9.577], [8.103, 1.17, 2.565], [10.632, 1.323, 2.589], [10.8, 9.456, 3.748], [7.748, 2.927, 0.884], [7.917, 9.422, 2.254], [4.466, 2.384, 0.298], [0.192, 5.2, 10.034], [5.087, 6.234, 10.728], [9.125, 2.632, 4.641], [8.519, 4.641, 2.816], [8.694, 9.893, 10.846], [6.803, 6.383, 2.338], [4.894, 0.919, 7.907], [5.563, 7.46, 7.847], [1.437, 8.382, 0.976], [4.28, 2.307, 2.771], [8.818, 5.359, 5.365], [8.736, 11.026, 4.688], [3.211, 10.89, 5.539], [8.273, 5.793, 0.224], [2.043, 9.102, 3.399], [10.011, 7.545, 10.7], [5.949, 10.289, 6.159], [1.817, 0.29, 2.928], [0.639, 5.817, 1.614], [0.274, 9.997, 6.263], [3.273, 3.163, 5.991], [3.943, 10.484, 1.339], [6.693, 3.679, 9.708], [3.659, 8.724, 9.789], [5.834, 4.645, 5.545], [6.91, 7.279, 5.144], [1.234, 6.558, 7.955], [7.713, 1.43, 6.699], [4.202, 7.932, 2.019], [10.128, 1.349, 10.197], [3.404, 4.821, 0.911], [6.322, 0.142, 0.748], [4.893, 9.214, 4.077], [10.791, 10.123, 1.377]]}}, "structure_relaxed_by_dft": {"cubic_cell_side_angstrom": 11.243, "positions_angstrom": {"Al": [[7.237, 10.869, 10.609], [4.888, 10.963, 4.78], [1.176, 5.067, 3.102], [7.462, 4.805, 1.397], [10.02, 4.072, 5.11], [3.266, 3.194, 1.604]], "Ba": [[9.261, 8.496, 5.54], [10.385, 0.932, 7.092], [7.316, 5.351, 7.831], [3.933, 0.256, 10.122], [3.328, 5.422, 7.091], [1.149, 2.72, 10.145], [2.264, 6.615, 10.574], [1.884, 9.119, 7.945]], "Hf": [[4.933, 4.094, 10.524], [1.261, 10.54, 4.702], [7.163, 5.422, 4.251], [6.052, 1.89, 1.837], [9.302, 2.817, 2.361], [0.269, 7.955, 2.458], [9.187, 8.538, 9.015], [3.321, 7.6, 3.843], [5.65, 9.7, 2.089], [3.303, 1.334, 6.734], [2.061, 10.232, 1.442], [4.9, 6.132, 1.614], [5.518, 8.102, 9.801], [10.297, 5.659, 0.349], [5.53, 8.315, 6.03], [10.717, 10.768, 10.759], [10.849, 5.466, 8.068], [9.346, 10.729, 2.814], [8.544, 2.788, 10.187], [4.566, 3.383, 4.486], [8.23, 7.92, 0.672], [1.103, 2.114, 3.25], [7.449, 1.395, 4.713], [6.759, 0.087, 7.791]], "O": [[10.039, 3.615, 0.554], [6.123, 10.102, 9.457], [9.57, 6.986, 7.772], [6.552, 3.036, 3.635], [4.304, 5.758, 3.566], [3.628, 7.728, 5.819], [1.986, 1.012, 8.12], [8.3, 9.855, 7.724], [5.92, 0.18, 3.349], [7.57, 7.66, 9.771], [1.439, 11.141, 11.003], [0.993, 1.277, 5.132], [10.877, 9.727, 9.116], [9.379, 3.966, 8.841], [5.107, 1.498, 5.27], [1.707, 2.479, 1.321], [11.074, 3.949, 3.601], [2.429, 3.839, 3.365], [11.037, 4.193, 6.533], [9.706, 7.251, 1.981], [1.417, 6.659, 3.844], [6.227, 8.525, 0.512], [3.455, 4.122, 9.269], [5.806, 4.251, 1.322], [7.559, 1.023, 9.556], [8.088, 1.17, 2.573], [10.619, 1.296, 2.59], [10.775, 9.452, 3.769], [7.731, 2.911, 0.89], [7.893, 9.414, 2.26], [4.457, 2.381, 0.301], [0.184, 5.197, 10.004], [5.076, 6.226, 10.692], [9.107, 2.627, 4.623], [8.515, 4.627, 2.803], [8.688, 9.879, 10.833], [6.805, 6.369, 2.329], [4.873, 0.901, 7.876], [5.549, 7.46, 7.826], [1.456, 8.364, 0.955], [4.266, 2.309, 2.77], [8.805, 5.339, 5.356], [8.717, 11.011, 4.702], [3.2, 10.852, 5.538], [8.25, 5.77, 0.206], [2.021, 9.094, 3.373], [9.998, 7.536, 10.697], [5.951, 10.28, 6.144], [1.832, 0.294, 2.924], [0.635, 5.82, 1.602], [0.266, 9.973, 6.266], [3.249, 3.182, 5.984], [3.974, 10.492, 1.334], [6.692, 3.68, 9.696], [3.656, 8.728, 9.785], [5.817, 4.634, 5.558], [6.887, 7.251, 5.131], [1.246, 6.549, 7.93], [7.687, 1.444, 6.698], [4.17, 7.933, 2.014], [10.095, 1.314, 10.201], [3.412, 4.823, 0.913], [6.336, 0.138, 0.756], [4.886, 9.205, 4.066], [10.78, 10.039, 1.405]]}}, "run_times": ["melt and quench on the learned potential PET-MAD-S 1.6 (with VASP's single points, to correct its pressure), 6 runs (98 to 103 atoms): 6,287 to 7,552 s each on 4 vCPUs (AMD EPYC).", "r²SCAN+rVV10 relaxation in VASP, 6 runs (98 to 103 atoms): 412 to 1,715 s each on 16 vCPUs (AMD EPYC, Intel Xeon).", "r²SCAN response to a field in VASP, 4 runs (98 to 103 atoms): 786 to 3,692 s each on 16 vCPUs (AMD EPYC, Intel Xeon).", "r²SCAN+rVV10 force constants in VASP, 4 runs (98 to 103 atoms): 591 to 1,245 s each on 16 vCPUs (Intel Xeon).", "r²SCAN+rVV10 elastic constants in VASP, 5 runs (98 to 103 atoms): 779 to 2,146 s each on 16 vCPUs (AMD EPYC, Intel Xeon).", "HSE06 levels in VASP, 4 runs (98 to 103 atoms): 287 to 477 s each on 16 vCPUs (AMD EPYC, Intel Xeon).", "r²SCAN optical spectrum in VASP, 4 runs (98 to 103 atoms): 766 to 1,130 s each on 16 vCPUs (AMD EPYC).", "r²SCAN+rVV10 elastic constants in VASP, with no result: 1,527 s on 16 vCPUs (Intel Xeon)."]}